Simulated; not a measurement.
{"formula": "BaCN2", "space_group": "R-3m", "property": "large polarons", "method": {"name": "r²SCAN, by Fröhlich's model and Feynman's solution of it, from the band masses, the Born charges and the vibrations at Γ", "program": "dft", "known_error": "In our tests on six simple semiconductors and halides, the electrons' coupling lay within 20% of the value that follows from measurements in five (listed by Devreese, arXiv:cond-mat/0004497) and was half of it in CuCl (whose measured phonon we took from memory), and holes, edges of d or f bands and compounds of Pb, Bi or Po weren't tested."}, "notes": ["Masses are in electron masses, at the polar phonons' energy from each band edge, and α is the Fröhlich coupling. The model leaves out short-range forces, which can trap a carrier whatever its α.", "Here k is in the reciprocal vectors of the cell that is given.", "The remaining notes are on the crystal's structure and ground state.", "The gap in r²SCAN is typically 20 to 30% too narrow, by our tests."], "structure": {"cell": {"a": 4.304, "c": 15.31}, "sites": [["Ba", "3a", 0, 0, 0], ["C", "3b", 0, 0, 0.5], ["N", "6c", 0, 0, 0.4195]], "relaxed_in": "r²SCAN", "starting_structure": "a calculated one from the Materials Project"}, "values": {"electron_frohlich_coupling": 3.11, "electron_polaron_binding_meV": 132, "electron_polaron_mass_m_e": 1.1, "hole_frohlich_coupling": null, "hole_polaron_binding_meV": null, "hole_polaron_mass_m_e": null, "mean_longitudinal_polar_phonon_meV": 40}, "ground_state": {"method": "r²SCAN", "program": "dft", "energy_above_hull_meV_per_atom": 10, "magnetic_order": "none"}, "notes_on_the_results": {"notes": ["ε∞ is 3.10 and ε₀ is 8.81, and 1/ε∞ − 1/ε₀, as a mean over directions, is 0.214. The longitudinal polar modes that screen most lie at about 33 meV.", "Electrons, at Γ: the conductivity mass is 0.58, and α uses ⟨√m⟩² = 0.58. Summed over the polar modes, α is 3.11, and with a mean phonon of 41 meV the length √(ħ/2mω) is 12.7 Å. The polaron is bound by 132 meV, and its mass is 1.1.", "Holes, at the zone-boundary point k = (0, 0, 1.5): the conductivity mass is 1.2, and α uses ⟨√m⟩² = 1.4, over 2 bands. Summed over the polar modes, α is 4.92, and with a mean phonon of 40 meV the length √(ħ/2mω) is 8.4 Å. The polaron is bound by 210 meV, and its mass is 6.3. With the band's anisotropy, the coupling is taken to add to the polaron's mass as α = 5.60 would in a round band. The bands' mixing, which is left out, would make the polaron heavier. By direction and band, the masses run from about 0.44 to 6.1 or more, so one mass stands for them only roughly. The polaron's mass is unsure, since at so strong a coupling it rises steeply with any error in α, and the carrier may trap itself. None of these numbers for the holes counts as a value, since in r²SCAN another valley at a point near k = (0.5, 0, 0.5), or a flat stretch of the band, lies within 0.05 eV of their edge, and the model leaves that out.", "The remaining notes are on the crystal's structure and ground state.", "The crystal lies 10 meV per atom above another structure of this formula, one from our own calculations in space group I4/mcm."]}, "run_times": {"this_property": ["r²SCAN DFPT Γ-point phonons, permittivity and Born charges with their ground state (4 atoms, 128 k-points, further k-points of its own for the field's response): 18 s on 4 vCPUs (Intel Xeon).", "r²SCAN single point with band energies, 5 runs (4 atoms, 128 k-points): from 6 s (bands at 56 k-points) to 7 s (bands at 37 k-points) on 4 vCPUs (Intel Xeon), summing to 33 s.", "Together these used 3.4 vCPU-minutes."]}}